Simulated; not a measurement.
{"formula": "Ba4MgSi2N6", "space_group": "Fddd", "property": "point defect", "of": {"defect": "N vacancy", "site": ["N", "32h", 0.0855, 0.3705, 0.4431]}, "method": {"name": "DD-RSH-CAM supercell at one k-point, with the atoms held where r²SCAN left them after a search in PBEsol, and corrected for its size", "program": "VASP 6.6.1, with our DFT code for the band gap and the permittivities, and pydefect 0.10.1 for the correction", "known_error": "Seven anion vacancies' levels were 0.2 eV from measured ones on average."}, "notes": ["The remaining notes are on the crystal's structure and ground state.", "The gap in r²SCAN is typically 20 to 30% too narrow, by our tests."], "caution": "Some of these results are doubtful; see the notes after them.", "structure": {"origin_choice": 2, "cell": {"a": 7.89, "b": 11.363, "c": 20.414}, "sites": [["Ba", "16g", 0.125, 0.125, 0.2938], ["Ba", "16g", 0.125, 0.125, 0.4749], ["Mg", "8a", 0.125, 0.125, 0.125], ["Si", "16e", 0.4671, 0.125, 0.125], ["N", "16f", 0.125, 0.5099, 0.125], ["N", "32h", 0.0855, 0.3705, 0.4431]], "relaxed_in": "r²SCAN", "starting_structure": "a calculated one from the Materials Project"}, "values": {"host_band_gap_eV": 3.05, "stable_charges": [3, 2, 1, 0], "further_charges_may_be_stable": true, "transition_levels": [{"charges": "+3/+2", "above_valence_band_eV": 0.67, "below_conduction_band_eV": 2.38}, {"charges": "+2/+1", "above_valence_band_eV": 1.22, "below_conduction_band_eV": 1.84}, {"charges": "+1/0", "above_valence_band_eV": null, "below_conduction_band_eV": null}]}, "ground_state": {"method": "r²SCAN", "program": "our DFT code", "energy_above_hull_meV_per_atom": 0, "magnetic_order": "none"}, "notes_on_the_results": {"notes": ["Charges from +3 to +1 were calculated, in a supercell of 78 atoms whose images lie 11.4 Å apart. There, at one mean-value k-point, away from Γ, VASP relaxed six defect structures with PBEsol, and then, with r²SCAN, the best at each charge that the defect held. A relaxation stops, often at its first step in the second functional, once it is predicted to gain under 4 meV more in the first or 8 meV in the second, and that gain is counted. One that runs out of steps may have up to 50 meV left. The size correction (after Kumagai and Oba) uses a static permittivity of 19 to 26 by axis. Of two sites it is on the one that is lowest at a charge of +3, by 0.12 eV in PBEsol. Its other charges were started only there, and on another site its levels may differ.", "VASP then ran DD-RSH-CAM on three of the defect's structures and on the perfect cell, with the atoms held. Those are the states that were stable in r²SCAN or might become so, and the hybrid hasn't tested any other charge. The valence-band top is the perfect cell's highest level, moved by r²SCAN's step from its k-point to the true top, and the gap of 3.1 eV is DD-RSH-CAM's by our DFT code. DD-RSH-CAM's share of exact exchange falls from 100% at short range to 18% at long range, which is the inverse of the crystal's electronic permittivity, and is half way between at 0.4 Å.", "As the Fermi level rises through the gap, the defect's charge goes from +3 to +2, then +1, then 0. (+3/+2) lies 0.67 eV above the valence-band top and 2.38 eV below the conduction-band bottom. (+2/+1) lies 1.22 eV above the valence-band top and 1.84 eV below the conduction-band bottom. (+1/0) isn't settled: at a charge of 0, its electron might trap itself in so polar a crystal, and no distortion that would trap it was calculated. It isn't known whether the defect can turn negative.", "Counting from the valence-band top, the study from r²SCAN's energies, in HSE06's gap of 2.6 eV, has (+3/+2) at 0.36 eV; (+2/+1) at 0.93 eV; (+1/0) not settled. That puts (+3/+2) 2.19 eV and (+2/+1) 1.62 eV below HSE06's conduction-band bottom.", "At a charge of +3, its nearest Si (at first 1.74 Å away) moves about 0.3 Å outwards. At a charge of +2, with one unpaired electron and 44% of the atoms' spin on two N, its nearest Si (at first 1.74 Å away) moves about 0.1 Å outwards. At a charge of +1, its nearest Si (at first 1.74 Å away) moves about 0.1 Å inwards."]}, "run_times": {"this_property": ["Our DFT code, r²SCAN DFPT permittivity and Born charges with their ground state (26 atoms, 45 k-points, further k-points of its own for the field's response): 27 s on 16 vCPUs (AMD EPYC).", "Our DFT code, RPA@r²SCAN dielectric matrix at one q-point with its ground state (26 atoms, 2 k-points, 1,909 empty bands, 150 eV screening cutoff): 80 s on 16 vCPUs (AMD EPYC).", "Our DFT code, DD-RSH-CAM single point (26 atoms, 24 k-points): 2.5 min on 16 vCPUs (AMD EPYC).", "Our DFT code, DD-RSH-CAM's screened stand-in single point with band energies (26 atoms, 24 k-points, bands at 3 k-points): 3.7 min on 16 vCPUs (AMD EPYC).", "Our DFT code, r²SCAN single point (26 atoms, 24 k-points): 19 s on 4 vCPUs (AMD EPYC).", "Our DFT code, HSE06 single point with band energies (26 atoms, 24 k-points, bands at 3 k-points): 3.1 min on 16 vCPUs (AMD EPYC).", "Our DFT code, r²SCAN single point with band energies (26 atoms, 63 k-points, bands at 4 k-points): 8 s on 16 vCPUs (AMD EPYC).", "Our DFT code, r²SCAN DFPT Γ-point phonons, permittivity and Born charges with their ground state (26 atoms, 45 k-points, further k-points of its own for the field's response): 74 s on 16 vCPUs (AMD EPYC).", "pydefect, finite-size charge corrections, 12 runs: 2 to 3 s each on 4 vCPUs, summing to 26 s.", "Its runs, timed or not, include those on the perfect crystal, and the semilocal search for the defect's structures."]}}